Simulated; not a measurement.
{"formula": "PdGeS", "space_group": "Pca2_1", "property": "spontaneous polarisation and its reversal", "method": {"name": "r²SCAN, by the Berry phase along a path from a relaxed non-polar structure, at 0 K", "program": "The DFT code, with our own scripts for that structure, the path, the branch and the barrier", "known_error": "In our tests on 22 ferroelectric phases, the polarisation at 0 K was typically 28% from the one measured at finite temperature and usually too high, by half or more in all five with barriers under 5 meV per atom. At worst it was 6.6 times the measured one in SrBi₂Ta₂O₉ and 3.5 times in Sn₂P₂S₆, or 1.9 and 2.3 times other published values, which we took up only after seeing those misses. No measurement tests the barrier or the field."}, "notes": ["The polarisation is the change from the reference, a non-polar structure halfway to the reversed crystal, on the one branch that the Berry phase follows over 7 points of a path from there to the crystal, which are interpolated and not relaxed. It is the charge that this route carries, and one that moves other atoms, or turns whole molecules, can give another size or the opposite sign.", "The reference was relaxed with its symmetry held, and is given with its own axes, origin and order of sites.", "The shifts of the crystal's sites run from the reference to the crystal, and are measured from the mean of the S atoms.", "The reference is the top of the path. Another route could be easier.", "The ideal field comes from the path's steepest slope of the energy against the polarisation, with the whole crystal turning over at once. Real crystals switch at far lower fields, by moving the walls between domains, if they don't break down first.", "The search went on to far references, which take a large shear, or a shift of over 1.2 Å for some atom or 0.56 Å as a root mean square.", "Of six far references that were found, DFT was given only the two that a learned potential, PET-OMat, chose after relaxing each itself. No value here is the potential's."], "caution": "The crystal's structure or ground state is in some doubt; see the notes after the results.", "structure": {"cell": {"a": 5.909, "b": 5.969, "c": 5.872}, "sites": [["Pd", "4a", 0.0041, 0.2496, 0], ["Ge", "4a", 0.1089, 0.367, 0.3905], ["S", "4a", 0.1153, 0.8616, 0.1113]], "relaxed_in": "r²SCAN", "starting_structure": "a calculated one, made by putting other elements into a structure from the Materials Project or the Crystallography Open Database and relaxing it with the learned potential PET-OMat"}, "values": {"spontaneous_polarisation_μC_per_cm2": 135, "switching_barrier_upper_bound_meV_per_atom": 246, "polar_well_depth_upper_bound_meV_per_atom": 246, "ideal_switching_field_upper_bound_MV_per_cm": 23.8, "its_components_along_the_axes_μC_per_cm2": {"c": -135}, "quanta_between_branches_μC_per_cm2": {"c": 45.4}, "shifts_along_the_polarisation_Å": {"Pd": 0.65, "Ge": 1.3, "S": 0.0}, "reference_band_gap_eV": 0.15, "reference_energy_above_the_crystal_meV_per_atom": 246, "reference_structure": {"space_group": "Pbcm", "cell": {"a": 6.09, "b": 6.091, "c": 6.189}, "sites": [["Pd", "4d", 0.2491, 0.0241, 0.25], ["Ge", "4d", 0.1199, 0.3937, 0.25], ["S", "4d", 0.3776, 0.6471, 0.25]]}}, "ground_state": {"method": "r²SCAN", "program": "dft", "energy_above_hull_meV_per_atom": 0, "magnetic_order": "none"}, "notes_on_the_results": {"notes": ["The path has a gap at every point that was calculated.", "A far one, in space group Pbcm, lies 339 meV per atom above the crystal. It gives no polarisation, since it has no gap, or one under 0.15 eV, in r²SCAN (whose gaps are usually too narrow).", "A far one, in space group Pbcm, lies 411 meV per atom above the crystal. It gives no polarisation, since it has no gap, or one under 0.15 eV, in r²SCAN (whose gaps are usually too narrow).", "The remaining notes are on the crystal's structure and ground state.", "In r²SCAN, a gap as narrow as this crystal's is often half the real one, or less."]}, "run_times": {"this_property": ["r²SCAN relaxation, 6 runs (12 atoms): from 12 s (200 k-points, 2 steps) to 18 s (200 k-points, 8 steps) on 16 vCPUs, summing to 89 s.", "r²SCAN single point with band energies (12 atoms, 96 k-points, bands at 128 k-points): 17 s on 16 vCPUs (AMD EPYC).", "r²SCAN single point with band energies, 2 runs (12 atoms, 96 k-points): 16 s (bands at 25 k-points) and 21 s (bands at 48 k-points) on 4 vCPUs (AMD EPYC).", "r²SCAN single point with Berry-phase polarisation, 7 runs (12 atoms, 6×6×6 k-mesh): 87 s to 2.1 min each on 4 vCPUs (AMD EPYC), summing to 13 min.", "The learned potential PET-OMat, screening of polarisation-switching paths (12 atoms, 6 paths): 26 s on 4 vCPUs (AMD EPYC).", "r²SCAN single point (12 atoms, 420 k-points): 14 s on 16 vCPUs (AMD EPYC).", "r²SCAN single point (12 atoms, 432 k-points): 26 s on 4 vCPUs (AMD EPYC).", "Together these used 91 vCPU-minutes."]}}